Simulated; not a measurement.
{"formula": "BiSbAs2", "space_group": "R3m", "property": "band gap", "method": {"name": "HSE06, without phonons or spin–orbit coupling, but for the values that name the coupling", "program": "dft", "known_error": "In our tests HSE06 closed several narrow gaps, of up to 0.3 eV, and an optical one of 0.75 eV. A zero can also be false where the real crystal has a lower symmetry."}, "caution": "The crystal's structure or ground state is in some doubt; see the notes after the results.", "values": {"band_gap_eV": 0.0, "band_gap_with_spin_orbit_eV": 0.0}, "structure": {"cell": {"a": 4.019, "c": 24.152}, "sites": [["Bi", "3a", 0, 0, 0], ["Sb", "3a", 0, 0, 0.178], ["As", "3a", 0, 0, 0.6035], ["As", "3a", 0, 0, 0.7862]], "relaxed_in": "r²SCAN+rVV10", "starting_structure": "a calculated one from the Alexandria database"}, "ground_state": {"method": "r²SCAN+rVV10", "program": "dft", "energy_above_hull_meV_per_atom": 38, "band_gap_eV": 0.0, "band_gap_with_spin_orbit_eV": 0.0, "magnetic_order": "none"}, "notes_on_the_results": {"notes": ["The valence and conduction bands overlap, by at least 0.56 eV.", "When HSE06 is made self-consistent with spin–orbit coupling, any gap is still under 0.05 eV.", "The remaining notes are on the crystal's structure and ground state.", "Another structure of this formula, one from Alexandria in space group Pm, lies 33 meV per atom below the crystal."]}, "run_times": {"this_property": ["HSE06 single point with band energies (4 atoms, 196 k-points, bands at 7 k-points): 35 s on 16 vCPUs (Intel Xeon).", "HSE06+SOC single point with band energies (4 atoms, 196 k-points, bands at 2 k-points): 4.8 min on 16 vCPUs (Intel Xeon).", "Together these used 86 vCPU-minutes."]}}